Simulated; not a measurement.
{"formula": "La2Pd2Te", "space_group": "P4/mbm", "property": "orbital make-up of the electronic states", "method": {"name": "r²SCAN+rVV10, with Löwdin's projections of the states", "program": "our DFT code", "known_error": "In our tests on 61 crystals, our DFT code and VASP agreed within 0.05 eV on a centre and 1 point on a share nine times in ten, but another choice of orbitals often changes a share by 10 to 60% of itself, and typically moves a centre by 0.1 eV, or by 0.3 for an early metal's d and 0.7 for a metal's p."}, "notes": ["Our DFT code projects the states on free atoms' orbitals, made orthogonal by Löwdin's method, and our own script averages over energy, so counts and shares are approximate.", "A shell's centre is the mean energy of the middle 80% of its filled states, over all its element's atoms, and its marks are the means around their 10% and 90% points. Its count includes its share of the bonds, so a formally empty shell has one too.", "Energies are from the Fermi level, and states are counted down to −12 eV, or −17 for La 5d, Te 5s and Te 5p. A shell may have gaps between its marks, so its centre is a mean and needn't be a level. Weight in a distant band can pull a mark far out, and the centre too.", "Densities of states are of both spins, and are converged to about 5%, except beside narrow peaks and in dips. Those at the Fermi level are averaged over about 0.1 eV, so beside a steep edge they take in its tail.", "The rest of the states lies in shells that aren't named, such as most elements' outer s, or in no orbital, as between the atoms. Most metals' empty p shells aren't projected on, so their neighbours' counts and shares take in part of that weight.", "The d shell of La is wide enough to take in part of the neighbours' states, so its weight in the filled states and at the Fermi level can be too high.", "The f shell of La is empty in the free atom, so its count is mixed in from other states, and its weight in the filled states and at the Fermi level depends much on the projection.", "These states are calculated without spin–orbit coupling, which would split Te 5p."], "values": {"filled_shells": {"La 5d": {"electrons_per_atom": 2.1, "centre_eV": -2.78, "lower_mark_eV": -5.6, "upper_mark_eV": -0.4}, "La 4f": {"electrons_per_atom": 0.2, "centre_eV": -2.31, "lower_mark_eV": -4.3, "upper_mark_eV": -0.4}, "Pd 4d": {"electrons_per_atom": 9.2, "centre_eV": -3.41, "lower_mark_eV": -4.4, "upper_mark_eV": -2.3}, "Te 5s": {"electrons_per_atom": 1.7, "centre_eV": -12.03, "lower_mark_eV": -12.3, "upper_mark_eV": -9.1}, "Te 5p": {"electrons_per_atom": 4.3, "centre_eV": -3.8, "lower_mark_eV": -5.1, "upper_mark_eV": -1.5}}, "states_at_the_fermi_level_per_eV_per_atom": 0.31, "mean_states_per_eV_per_atom_in_ranges_from_the_fermi_level": {"−1.5 to 0 eV": 0.39, "−0.3 to 0 eV": 0.32, "0 to 0.3 eV": 0.29, "0 to 1.5 eV": 0.75}, "shares_at_the_fermi_level_percent": {"La 5d": 58, "Pd 4d": 8, "La 4f": 7, "Te 5p": 5, "Te 5s": 1, "the rest": 22}, "states_at_the_fermi_level_per_eV_per_atom_of_its_element": {"La 5d": 0.45, "La 4f": 0.052, "Pd 4d": 0.064, "Te 5s": 0.01, "Te 5p": 0.076}}, "structure": {"cell": {"a": 7.896, "c": 3.949}, "sites": [["La", "4g", 0.1792, 0.6792, 0], ["Pd", "4h", 0.3779, 0.8779, 0.5], ["Te", "2b", 0, 0, 0.5]], "relaxed_in": "r²SCAN+rVV10", "starting_structure": "a calculated one from the Alexandria database"}, "ground_state": {"method": "r²SCAN+rVV10", "program": "our DFT code", "energy_above_hull_meV_per_atom": 99, "magnetic_order": "none"}, "notes_on_the_results": {"notes": ["Within 1.5 eV of the Fermi level the density of states, per eV and atom and averaged over about 0.1 eV, is highest (1.58) at +1.40 eV. Within 1.5 eV of the Fermi level it is lowest (0.12) at −1.00 eV."]}, "run_times": {"this_property": ["Our DFT code, r²SCAN+rVV10 single point with density of states (10 atoms, 225 k-points, 1,377-point k-mesh for the density of states): 22 s on 16 vCPUs (AMD EPYC)."]}}